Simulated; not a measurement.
{"material": "amorphous Sn₆₅Zn₃₅ oxide", "family": "amorphous oxide semiconductors", "design": {"base": "Sn", "second": "Zn", "second_percent": 35, "third": null, "third_percent": 0, "fourth": null, "fourth_percent": 0}, "nominal_atomic_percent": {"O": 62.26, "Sn": 24.53, "Zn": 13.21}, "method": "One cell of this glass, which learned potentials quenched from the melt and DFT then relaxed. One cell's values scatter about the glass's. Springs kept the hot anions from pairing. So fast a quench leaves more disorder than a real glass has, and the composition may really crystallise or unmix. VASP then calculated the cells in r²SCAN+rVV10 at one k-point, without spin. A cell counts as relaxed if no force is over 0.15 eV/Å. A learned potential proposes how the ions follow a strain or a field, and directions in which it slides are pinned. That can leave one cell's modulus a fifth too high. The moduli are Voigt's averages, an upper bound. Neighbours are counted within 1.32 times the cation's usual distance to its three nearest anions, and their means are over the cations. The mean bond length averages each kind of bond's median. The formation energy is from the elements' crystals and molecules, whose runs had their own cutoff and k-meshes, with no correction. The electrons' responses are plain r²SCAN's. The spectrum is of independent electrons on a finer mesh, with the empty bands raised by HSE06's shift. Tauc's line is fitted where α is 30,000 to 200,000 per cm, and no gap is given where it ends well below the cells' lowest transitions. The index is at 633 nm, from ε∞ in a finite field, with that spectrum's dispersion.", "check_against_measurements": {"summary": "Against measurements on dense films and bulk glasses of oxides and oxynitrides, this method's mean error, and its root-mean-square error in a change, were: density 1% low and 5% (45 cases); Young's modulus 18% low and 21% (29 cases); index 1% high and 3% (34 cases); dielectric constant κ 3% low and 37% (76 cases); Tauc gap 13% low and 23% (31 cases, and 1 with no value). Over amorphous materials of all sorts, they were 1% high and 2% for 50 bond lengths, and 1% high and 13% for 53 coordination numbers. No formation energy or thermal conductivity was compared.", "properties": {"density": {"bar": "met", "least_change_taken_as_resolved": "12%"}, "Young's modulus": {"bar": "missed, with an error in a change of 21% (23% among films), against a bar of 11% and 64% for predicting no change", "least_change_taken_as_resolved": "26%"}, "refractive index": {"bar": "missed, with an error in a change of 4.1% among films, against a bar of 3.5% and 19% for predicting no change", "least_change_taken_as_resolved": "7%"}, "dielectric constant κ": {"bar": "missed, with an error in a change of 37% (45% among films), against a bar of 15% and 90% for predicting no change", "least_change_taken_as_resolved": "57%"}, "mean bond length": {"bar": "missed, with an error in a change of 2.7% among films, against a bar of 2% and 22% for predicting no change", "least_change_taken_as_resolved": "4%"}, "mean coordination number": {"bar": "missed, with an error in a change of 13% (15% among films), against a bar of 10% and 69% for predicting no change", "least_change_taken_as_resolved": "17%"}}}, "atoms_in_the_cell": {"O": 61, "Sn": 24, "Zn": 13}, "density_g_per_cm3": 6.317, "youngs_modulus_gpa": 126.103, "mean_coordination": 5.378, "mean_bond_length_angstrom": 2.051, "formation_energy_ev_per_atom": -1.705, "bulk_modulus_gpa": 108.77, "shear_modulus_gpa": 48.25, "failures": [], "structure_from_the_learned_potential": {"cubic_cell_side_angstrom": 10.726, "positions_angstrom": {"O": [[6.566, 6.711, 1.169], [8.306, 9.573, 8.44], [4.789, 7.286, 3.248], [4.556, 5.267, 5.115], [10.386, 0.046, 9.451], [10.542, 4.59, 3.802], [8.027, 7.727, 10.156], [9.314, 5.105, 9.485], [4.317, 10.642, 1.712], [4.292, 7.931, 0.75], [7.741, 9.083, 5.75], [5.735, 4.26, 2.594], [2.029, 6.42, 8.633], [2.125, 6.561, 5.952], [4.61, 9.659, 4.127], [6.971, 10.097, 3.196], [5.36, 8.037, 8.966], [3.923, 5.261, 0.007], [10.117, 6.582, 6.137], [8.691, 4.838, 1.988], [6.616, 10.273, 10.627], [1.214, 8.972, 10.568], [10.276, 6.933, 0.678], [0.082, 9.188, 6.064], [0.295, 2.125, 5.439], [1.211, 2.613, 2.585], [2.817, 3.566, 5.61], [6.005, 10.339, 7.484], [1.162, 4.582, 0.397], [6.332, 1.591, 1.765], [4.45, 5.653, 7.78], [9.918, 0.456, 3.641], [1.771, 10.098, 2.489], [9.573, 9.534, 1.13], [7.236, 4.95, 5.082], [10.573, 8.477, 3.603], [8.346, 1.405, 6.641], [7.098, 4.242, 0.04], [3.924, 2.423, 0.774], [4.031, 1.324, 6.907], [5.559, 7.676, 6.005], [2.155, 7.49, 2.578], [8.968, 2.174, 9.051], [6.434, 3.727, 7.36], [7.995, 7.322, 3.805], [0.77, 4.207, 7.363], [8.273, 2.82, 3.798], [3.711, 0.163, 9.617], [9.102, 3.941, 6.653], [2.331, 9.37, 7.945], [3.693, 1.813, 3.507], [10.389, 7.602, 8.565], [2.336, 10.708, 5.216], [1.174, 1.373, 7.813], [9.105, 1.965, 1.52], [3.173, 3.432, 8.578], [6.165, 1.865, 9.307], [1.458, 1.674, 10.666], [3.171, 4.958, 2.88], [5.839, 2.264, 4.769], [7.411, 6.577, 7.566]], "Sn": [[0.73, 10.175, 4.331], [6.773, 8.488, 7.51], [10.218, 2.463, 3.483], [1.692, 10.704, 9.454], [2.682, 3.53, 10.478], [9.328, 8.086, 5.135], [7.502, 3.029, 5.68], [4.325, 3.622, 4.041], [2.276, 1.709, 6.125], [8.378, 5.941, 0.364], [7.521, 0.673, 8.358], [2.666, 4.931, 7.223], [0.529, 8.429, 1.678], [5.403, 0.704, 3.422], [6.164, 8.362, 0.032], [7.423, 3.261, 1.806], [5.14, 0.936, 0.123], [9.681, 8.946, 9.895], [6.308, 8.431, 4.265], [1.187, 7.859, 7.261], [4.775, 5.842, 1.701], [5.955, 5.674, 6.476], [10.212, 2.411, 7.365], [3.584, 8.906, 2.428]], "Zn": [[2.486, 1.311, 1.931], [8.543, 0.026, 2.221], [3.907, 6.716, 9.372], [9.213, 5.919, 7.749], [3.148, 6.475, 4.286], [0.502, 5.972, 9.893], [0.091, 4.799, 5.651], [7.677, 3.719, 9.031], [10.182, 1.657, 10.677], [1.266, 4.594, 2.361], [4.876, 2.657, 7.97], [4.101, 10.293, 7.73], [8.564, 5.43, 3.779]]}}, "structure_relaxed_by_dft": {"cubic_cell_side_angstrom": 10.711, "positions_angstrom": {"O": [[6.566, 6.706, 1.187], [8.301, 9.56, 8.431], [4.787, 7.279, 3.244], [4.532, 5.26, 5.125], [10.371, 0.053, 9.438], [10.536, 4.588, 3.786], [8.02, 7.713, 10.141], [9.305, 5.082, 9.474], [4.306, 10.632, 1.712], [4.281, 7.933, 0.745], [7.728, 9.08, 5.74], [5.73, 4.25, 2.602], [2.03, 6.414, 8.622], [2.118, 6.558, 5.947], [4.588, 9.645, 4.135], [6.943, 10.071, 3.174], [5.361, 8.043, 8.965], [3.93, 5.255, 0.007], [10.099, 6.567, 6.12], [8.69, 4.826, 1.983], [6.625, 10.265, 10.638], [1.219, 8.964, 10.558], [10.27, 6.903, 0.693], [0.074, 9.181, 6.063], [0.296, 2.104, 5.418], [1.202, 2.606, 2.558], [2.798, 3.56, 5.601], [6.009, 10.339, 7.474], [1.164, 4.575, 0.383], [6.32, 1.589, 1.779], [4.45, 5.646, 7.787], [9.89, 0.454, 3.619], [1.758, 10.08, 2.481], [9.548, 9.506, 1.128], [7.213, 4.948, 5.077], [10.559, 8.455, 3.599], [8.345, 1.4, 6.623], [7.07, 4.246, 0.049], [3.933, 2.429, 0.784], [4.037, 1.31, 6.876], [5.547, 7.671, 6.003], [2.152, 7.473, 2.589], [8.967, 2.179, 9.032], [6.426, 3.715, 7.352], [7.979, 7.313, 3.8], [0.768, 4.208, 7.366], [8.261, 2.826, 3.793], [3.715, 0.177, 9.607], [9.1, 3.936, 6.62], [2.332, 9.363, 7.937], [3.66, 1.804, 3.527], [10.37, 7.592, 8.552], [2.329, 10.652, 5.208], [1.183, 1.362, 7.788], [9.08, 1.964, 1.506], [3.174, 3.419, 8.559], [6.173, 1.865, 9.299], [1.465, 1.682, 10.642], [3.165, 4.949, 2.868], [5.828, 2.261, 4.762], [7.408, 6.572, 7.556]], "Sn": [[0.709, 10.165, 4.325], [6.766, 8.481, 7.504], [10.204, 2.46, 3.468], [1.693, 10.696, 9.438], [2.692, 3.529, 10.462], [9.313, 8.075, 5.131], [7.491, 3.025, 5.672], [4.308, 3.62, 4.039], [2.285, 1.687, 6.091], [8.373, 5.93, 0.362], [7.533, 0.677, 8.342], [2.672, 4.926, 7.214], [0.523, 8.41, 1.676], [5.381, 0.704, 3.428], [6.168, 8.355, 0.049], [7.41, 3.259, 1.808], [5.141, 0.942, 0.129], [9.669, 8.936, 9.879], [6.296, 8.418, 4.26], [1.187, 7.854, 7.258], [4.776, 5.828, 1.705], [5.944, 5.669, 6.476], [10.215, 2.417, 7.348], [3.572, 8.898, 2.428]], "Zn": [[2.472, 1.299, 1.91], [8.508, 0.034, 2.188], [3.897, 6.732, 9.373], [9.202, 5.879, 7.727], [3.116, 6.478, 4.277], [0.5, 5.961, 9.868], [0.113, 4.801, 5.631], [7.638, 3.704, 9.029], [10.178, 1.674, 10.664], [1.253, 4.6, 2.345], [4.87, 2.636, 7.958], [4.104, 10.268, 7.728], [8.552, 5.422, 3.778]]}}, "run_times": ["melt and quench on the learned potential PET-MAD-S 1.6 (with VASP's single points, to correct its pressure), 6 runs (98 to 101 atoms): 1,892 to 4,154 s each on 16 vCPUs (AMD EPYC, Intel Xeon).", "r²SCAN+rVV10 relaxation in VASP, 6 runs (98 to 101 atoms): 1,034 to 3,694 s each on 16 vCPUs (AMD EPYC).", "r²SCAN response to a field in VASP, 4 runs (98 to 101 atoms): 2,164 to 3,597 s each on 16 vCPUs (AMD EPYC, Intel Xeon).", "r²SCAN+rVV10 force constants in VASP, 4 runs (98 to 101 atoms): 1,792 to 2,992 s each on 16 vCPUs (AMD EPYC, Intel Xeon).", "r²SCAN+rVV10 elastic constants in VASP, 6 runs (98 to 101 atoms): 2,199 to 4,048 s each on 16 vCPUs (AMD EPYC).", "HSE06 levels in VASP, 4 runs (98 to 101 atoms): 338 to 511 s each on 16 vCPUs (AMD EPYC).", "r²SCAN optical spectrum in VASP, 4 runs (98 to 101 atoms): 1,434 to 2,097 s each on 16 vCPUs (AMD EPYC)."]}